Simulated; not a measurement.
{"formula": "Ni3Co3S8", "space_group": "R-3m", "property": "magnetic ground state among collinear orders", "method": {"name": "r²SCAN", "program": "dft", "known_error": "On metals of V to Ni other than oxides and halides in our tests, it told rightly whether a magnet has a net moment or is an antiferromagnet in 82 of 96, made strong magnets' net moments 14% too large on average, and gave moments to 13 of 22 that have no magnetic order. Its competing phases and elements may have used any of our builds. Put on one zero, their energies agreed within 0.13 meV per atom in nine of ten, but about one magnetic run in fifty ended in another state."}, "notes": ["The moments are spins alone, and a site's is that within a sphere whose radius is about 0.4 of its atom's shortest bond.", "A label such as Co1 counts that element's sites, in the structure's order.", "Moments that are too large can reverse the polarisation's sign, as they do in iron.", "In our tests r²SCAN made most magnetic metals' net moments too large, a few by over half. A weak moment can be several times too large, and even a large one may not be real.", "Without a U, r²SCAN can turn an insulating sulfide or selenide with moments into a metal, as r²SCAN did GaV₄S₈ in our tests, though most such metals had no gap in HSE06 either."], "caution": "Some of these results are doubtful; see the notes after them.", "structure": {"cell": {"a": 6.699, "c": 16.427}, "sites": [["Ni", "9d", 0.5, 0, 0.5], ["Co", "3a", 0, 0, 0], ["Co", "6c", 0, 0, 0.3732], ["S", "6c", 0, 0, 0.2418], ["S", "18h", 0.1536, 0.8464, 0.0847]], "relaxed_in": "r²SCAN", "starting_structure": "a calculated one from the Materials Project"}, "values": {"magnetic_order": "ferrimagnetic", "kind_of_order_is_decided_in_this_method": true, "net_moment_μB_per_formula_unit": 2.42, "magnetisation_T": 0.13, "site_moments_μB": {"Ni": -0.66, "Co1": 0.13, "Co2": 1.87}, "spin_polarisation_at_fermi_level_percent": -43, "list_of_orders": [{"order": "parallel spins on Co2 with Ni opposed", "energy_meV_per_magnetic_atom": 0}, {"order": "spins opposed in none of the Ni–Ni pairs at 3.35 Å, none of the Co2–Ni pairs at 3.91 Å and all at 3.94 Å (0.5 μB on Ni)", "energy_meV_per_magnetic_atom": 27}, {"order": "spins opposed in none of the Ni–Ni pairs at 3.35 Å, all of the Co2–Ni pairs at 3.91 Å and half at 3.94 Å", "energy_meV_per_magnetic_atom": 34}]}, "ground_state": {"method": "r²SCAN", "program": "dft", "energy_above_hull_meV_per_atom": 41}, "notes_on_the_results": {"notes": ["By their coarse meshes of k-points, the list's energies can be several meV off.", "The polarisation is averaged over about 0.1 eV, and is negative since it favours the minority spin.", "The crystal lies 41 meV per atom above another structure of this formula, one from Alexandria in space group R-3m too but with its atoms arranged differently.", "Spins are parallel out to 3.35 Å, and opposed in all of the Co2–Ni pairs at 3.91 Å and in all at 3.94 Å.", "This is the lowest state found from 22 collinear starts. The list's distances and energies, per magnetic atom, are from rougher runs with fewer k-points, on the structure relaxed from parallel spins. The order that ends lowest has none of Ni–Ni at 3.35 Å, all of Co2–Ni at 3.91 Å and all at 3.94 Å opposed. The list leaves out further states, from +53 up. The atoms that count as magnetic here are all of the Ni and 2/3 of the Co.", "It isn't a half-metal: the majority spin has a gap of 0.22 eV, but the Fermi level lies 0.28 eV below it."]}}